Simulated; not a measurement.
{"formula": "Sr8PdAg2", "space_group": "C2/m", "property": "plasma frequency and Fermi velocity", "method": {"name": "r²SCAN", "program": "The DFT code and BoltzTraP2 26.3.1", "known_error": "In our tests on 28 metals, its plasma frequencies missed the measured ones by 13% in the median and were mostly too high, most of all in the magnets Fe and FeSn, at 1.7 and 2.6 times the measured."}, "notes": ["BoltzTraP2 interpolated the bands from 2480 irreducible k-points. The sums over the Fermi surface are at 300 K, without spin–orbit coupling. The plasma frequency is Drude's, unscreened. All electrons are taken to have one mean free path λ, which isn't calculated. Correlations that make electrons heavier are left out."], "structure": {"cell": {"a": 13.717, "b": 9.835, "c": 7.486, "beta": 107.91}, "sites": [["Sr", "4i", 0.1316, 0, 0.7479], ["Sr", "4i", 0.4189, 0, 0.2225], ["Sr", "8j", 0.144, 0.2049, 0.246], ["Pd", "2a", 0, 0, 0], ["Ag", "4i", 0.3167, 0, 0.5596]], "relaxed_in": "r²SCAN", "starting_structure": "a calculated one from the Alexandria database"}, "values": {"plasma_frequency_eV": 2.18, "rms_fermi_velocity_1e5_m_per_s": 3.3, "resistivity_times_mean_free_path_1e-16_ohm_m2": 37.0, "lowest_plasma_frequency_eV": 1.83, "highest_plasma_frequency_eV": 2.49, "resistivity_times_mean_free_path_along_best_axis_1e-16_ohm_m2": 30.0, "resistivity_times_mean_free_path_along_worst_axis_1e-16_ohm_m2": 46.6}, "ground_state": {"method": "r²SCAN", "program": "dft", "energy_above_hull_meV_per_atom": 34, "magnetic_order": "none"}, "notes_on_the_results": {"notes": ["The plasma frequency is 2.49 eV at 7° from c, 2.18 at 7° from the normal to the bc plane and 1.83 along b, with a root mean square of 2.18. On their own k-mesh, these sums have 0.73 states per eV and atom at the Fermi level.", "The resistivity times λ is 30.0 × 10⁻¹⁶ Ω m² at 8° from c, 38.1 at 8° from the normal to the bc plane and 46.6 along b, with a harmonic mean of 37.0."]}, "run_times": {"this_property": ["r²SCAN single point with band energies, 10 runs (11 atoms, 105 k-points): from 12 s (bands at 54 k-points) to 69 s (bands at 1,240 k-points) on 16 vCPUs (AMD EPYC), summing to 7.0 min.", "BoltzTraP2, band interpolation and Boltzmann transport, 5 runs (11 atoms, 7 bands): from 3 s (54 irreducible k-points) to 37 s (2,480 irreducible k-points) on 4 vCPUs (AMD EPYC), summing to 52 s.", "Together these used 1.9 vCPU-hours."]}}